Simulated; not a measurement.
{"formula": "C3H7N3O3S", "space_group": "P2_1/c", "property": "orbital make-up of the electronic states", "method": {"name": "r²SCAN+rVV10, with Löwdin's projections of the states", "program": "our DFT code", "known_error": "In our tests on 61 crystals, our DFT code and VASP agreed within 0.05 eV on a centre and 1 point on a share nine times in ten, but another choice of orbitals often changes a share by 10 to 60% of itself, and typically moves a centre by 0.1 eV, or by 0.3 for an early metal's d and 0.7 for a metal's p."}, "notes": ["Our DFT code projects the states on free atoms' orbitals, made orthogonal by Löwdin's method, and our own script averages over energy, so counts and shares are approximate.", "A shell's centre is the mean energy of the middle 80% of its filled states, over all its element's atoms, and its marks are the means around their 10% and 90% points. Its count includes its share of the bonds, so a formally empty shell has one too.", "Energies are from the valence-band top, and states are counted down to −12 eV. A shell may have gaps between its marks, so its centre is a mean and needn't be a level. Weight in a distant band can pull a mark far out, and the centre too.", "The shares of the highest filled and the lowest empty state are means over any states that are degenerate with them. Those within 0.3 eV can differ, since a flatter band nearby can outweigh that state.", "The rest of the states lies in shells that aren't named, such as most elements' outer s, or in no orbital, as between the atoms.", "The remaining notes are on the crystal's structure and ground state.", "In a crystal of molecules, the gap in r²SCAN+rVV10 was typically 35 to 45% narrower than by G₀W₀ in our tests."], "caution": "Some of these results are doubtful; see the notes after them.", "structure": {"cell": {"a": 5.431, "b": 7.116, "c": 16.61, "beta": 94.6}, "sites": [["C", "4e", 0.0195, 0.2423, 0.4677], ["C", "4e", 0.0544, 0.1804, 0.3417], ["C", "4e", 0.3667, 0.6083, 0.37], ["H", "4e", 0.0614, 0.2445, 0.5322], ["H", "4e", 0.1209, 0.133, 0.2856], ["H", "4e", 0.1808, 0.6582, 0.3777], ["H", "4e", 0.2637, 0.6654, 0.6966], ["H", "4e", 0.3198, 0.0707, 0.4292], ["H", "4e", 0.366, 0.5165, 0.3174], ["H", "4e", 0.448, 0.5372, 0.4237], ["O", "4e", 0.2031, 0.2355, 0.1649], ["O", "4e", 0.4261, 0.5963, 0.7818], ["O", "4e", 0.4387, 0.0778, 0.5758], ["N", "4e", 0.1409, 0.7135, 0.65], ["N", "4e", 0.1672, 0.6727, 0.5714], ["N", "4e", 0.1603, 0.1507, 0.4159], ["S", "4e", 0.4474, 0.1955, 0.6488]], "relaxed_in": "r²SCAN+rVV10", "starting_structure": "a measured one from the Crystallography Open Database"}, "values": {"filled_shells": {"C 2p": {"electrons_per_atom": 2.8, "centre_eV": -4.62, "lower_mark_eV": -9.0, "upper_mark_eV": -1.0}, "H 1s": {"electrons_per_atom": 0.6, "centre_eV": -6.05, "lower_mark_eV": -10.3, "upper_mark_eV": -3.2}, "O 2p": {"electrons_per_atom": 4.9, "centre_eV": -2.18, "lower_mark_eV": -6.1, "upper_mark_eV": -0.2}, "N 2p": {"electrons_per_atom": 3.5, "centre_eV": -5.33, "lower_mark_eV": -10.9, "upper_mark_eV": -1.3}, "S 3p": {"electrons_per_atom": 1.3, "centre_eV": -5.47, "lower_mark_eV": -6.6, "upper_mark_eV": -3.9}}, "shares_within_0.3_eV_of_the_valence_band_top_percent": {"O 2p": 95, "N 2p": 2, "C 2p": 1, "the rest": 1}, "shares_within_0.3_eV_of_the_conduction_band_bottom_percent": {"C 2p": 47, "N 2p": 46, "the rest": 5}, "shares_of_the_highest_filled_state_percent": {"O 2p": 96, "N 2p": 2, "C 2p": 1, "the rest": 1}, "shares_of_the_lowest_empty_state_percent": {"N 2p": 51, "C 2p": 42, "the rest": 6}}, "ground_state": {"method": "r²SCAN+rVV10", "program": "our DFT code", "energy_above_hull_meV_per_atom": 194, "magnetic_order": "none"}, "notes_on_the_results": {"notes": ["What a shell has below the lowest energy that is counted, as in the 2s bands of N, O and F, is left out, so its count can be short. That limit may run through a band here, so the marks and centres of H 1s and N 2p may depend on it.", "The remaining notes are on the crystal's structure and ground state.", "Its volume ends 6% smaller than in the measured structure from which it began. The calculation leaves out thermal and zero-point expansion.", "Another structure of this formula, a measured one (COD 7207139) in space group P2_1/c too, made of separate C₃H₃O₃N₂S and NH₄ groups, lies 26 meV per atom below the crystal."]}, "run_times": {"this_property": ["Our DFT code, r²SCAN+rVV10 single point with density of states (68 atoms, 60 k-points, 320-point k-mesh for the density of states): 2.2 min on 16 vCPUs (AMD EPYC)."]}}